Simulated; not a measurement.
{"formula": "Rb2MgSnTe4", "space_group": "I-42m", "property": "orbital make-up of the electronic states", "method": {"name": "r²SCAN+rVV10, with Löwdin's projections of the states", "program": "our DFT code", "known_error": "In our tests on 61 crystals, our DFT code and VASP agreed within 0.05 eV on a centre and 1 point on a share nine times in ten, but another choice of orbitals often changes a share by 10 to 60% of itself, and typically moves a centre by 0.1 eV, or by 0.3 for an early metal's d and 0.7 for a metal's p."}, "notes": ["Our DFT code projects the states on free atoms' orbitals, made orthogonal by Löwdin's method, and our own script averages over energy, so counts and shares are approximate.", "A shell's centre is the mean energy of the middle 80% of its filled states, over all its element's atoms, and its marks are the means around their 10% and 90% points. Its count includes its share of the bonds, so a formally empty shell has one too.", "Energies are from the valence-band top, and states are counted down to −17 eV. A shell may have gaps between its marks, so its centre is a mean and needn't be a level. Weight in a distant band can pull a mark far out, and the centre too.", "The shares of the highest filled and the lowest empty state are means over any states that are degenerate with them. Those within 0.3 eV can differ, since a flatter band nearby can outweigh that state.", "The rest of the states lies in shells that aren't named, such as most elements' outer s, or in no orbital, as between the atoms. Most metals' empty p shells aren't projected on, so their neighbours' counts and shares take in part of that weight.", "These states are calculated without spin–orbit coupling, which would split Rb 4p, Sn 5p and Te 5p.", "The remaining notes are on the crystal's structure and ground state.", "The gap in r²SCAN+rVV10 is typically 20 to 30% too narrow, by our tests.", "With spin–orbit coupling a gap in r²SCAN+rVV10 is usually too narrow, so it needn't be nearer the real one than the gap without."], "structure": {"cell": {"a": 8.836, "c": 7.323}, "sites": [["Rb", "4c", 0, 0.5, 0], ["Mg", "2a", 0, 0, 0], ["Sn", "2b", 0, 0, 0.5], ["Te", "8i", 0.1704, 0.1704, 0.2571]], "relaxed_in": "r²SCAN+rVV10", "starting_structure": "a calculated one, made by putting other elements into a structure from the Materials Project or the Crystallography Open Database and relaxing it with the learned potential PET-OMat"}, "values": {"filled_shells": {"Rb 4p": {"electrons_per_atom": 6.0, "centre_eV": -10.84, "lower_mark_eV": -11.3, "upper_mark_eV": -10.4}, "Sn 5s": {"electrons_per_atom": 1.4, "centre_eV": -7.36, "lower_mark_eV": -11.2, "upper_mark_eV": -5.9}, "Sn 5p": {"electrons_per_atom": 2.3, "centre_eV": null, "lower_mark_eV": null, "upper_mark_eV": -1.6}, "Te 5s": {"electrons_per_atom": 1.8, "centre_eV": -10.05, "lower_mark_eV": -11.2, "upper_mark_eV": -7.2}, "Te 5p": {"electrons_per_atom": 4.8, "centre_eV": -1.35, "lower_mark_eV": -3.3, "upper_mark_eV": -0.4}}, "shares_within_0.3_eV_of_the_valence_band_top_percent": {"Te 5p": 96, "Sn 5p": 1, "the rest": 2}, "shares_within_0.3_eV_of_the_conduction_band_bottom_percent": {"Te 5p": 57, "Sn 5s": 31, "the rest": 11}, "shares_of_the_highest_filled_state_percent": {"Te 5p": 98, "the rest": 2}, "shares_of_the_lowest_empty_state_percent": {"Te 5p": 53, "Sn 5s": 33, "the rest": 14}}, "ground_state": {"method": "r²SCAN+rVV10", "program": "our DFT code", "energy_above_hull_meV_per_atom": 0, "magnetic_order": "none"}, "notes_on_the_results": {"notes": ["Part of Sn 5p lies far down, among the s bands, which pull its lower mark down to −10.1 eV, and can pull its centre too, which comes out at −3.88 eV, so neither is given as a value.", "The highest energy at which Rb 4p holds most of the states is −10.45 eV, and the next band begins 0.20 eV above that."]}, "run_times": {"this_property": ["Our DFT code, r²SCAN+rVV10 single point with density of states (8 atoms, 5×5×5 k-mesh, 10×10×10 k-mesh for the density of states): 40 s on 16 vCPUs (AMD EPYC)."]}}